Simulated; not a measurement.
{"formula": "Y2RuAuC", "space_group": "P4/mmm", "property": "Mössbauer parameters", "of": {"nucleus": "197Au"}, "method": {"name": "r²SCAN", "program": "dft", "known_error": "Those of linear gold(I) were 11 to 38% too small, and those of square-planar gold(III) up to 1.9 mm/s off, most of all where the measured one is near zero."}, "notes": ["Spin–orbit coupling is left out, which can move the gradients at and beside Au. In our tests it moved some heavy elements' by next to nothing, and Bi's in Bi₂Se₃ by over half.", "The line was fitted to shifts from −1.47 to +2.45 mm/s, so one outside that range may be further off."], "structure": {"cell": {"a": 4.975, "c": 3.857}, "sites": [["Y", "2e", 0, 0.5, 0.5], ["Ru", "1a", 0, 0, 0], ["Au", "1c", 0.5, 0.5, 0], ["C", "1b", 0, 0, 0.5]], "relaxed_in": "r²SCAN", "starting_structure": "a calculated one from the Alexandria database"}, "values": {"sites": {"Au": {"isomer_shift_mm_per_s": null, "quadrupole_splitting_mm_per_s": 0.28, "Vzz_1e21_V_per_m2": 2.66, "asymmetry": 0, "Vzz_axis": "along c"}}}, "ground_state": {"method": "r²SCAN", "program": "dft", "energy_above_hull_meV_per_atom": 0, "magnetic_order": "none"}, "notes_on_the_results": {"notes": ["The parameters are for atoms at rest. Velocities are for the γ ray of 77.3 keV. The splitting has the sign of eQVzz, for the ground level's tabulated quadrupole moment Q of +547 mb (Stone, IAEA, INDC(NDS)-0833, 2021).", "At Au the isomer shift comes out as +5.39 mm/s.", "At Au, a coarser mesh of k-points changes the quadrupole splitting by 0.03 mm/s.", "By Löwdin's projections in the DFT code, Au's d orbitals hold 9.64 electrons, and dxy + dx²−y² − (dxz + dyz)/2 − dz² is +0.03, with z along the axis of Vzz. These counts move charge from anions to cations, so they compare only between sites with like neighbours, and to about 0.03 electron. A positive imbalance makes Vzz more positive, but uneven p orbitals, which aren't counted, often outweigh it.", "The isomer shift is against a source in Pt, from the density at the nucleus by a straight line that is fitted to the measured shifts of 12 sites. It misses those by nearly a fifth of their range, so the shift isn't given as a value."]}, "run_times": {"this_property": ["r²SCAN single point with electric field gradients (5 atoms, 4,032 k-points): 34 s on 4 vCPUs (Intel Xeon).", "r²SCAN single point with electric field gradients on a coarser k-mesh as a check (5 atoms, 1,944 k-points): 19 s on 4 vCPUs (Intel Xeon).", "r²SCAN single point (5 atoms, 882 k-points): 8 s on 4 vCPUs (AMD EPYC).", "Together these used 4.1 vCPU-minutes."]}}